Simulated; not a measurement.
{"material": "amorphous Si₅₆H₄₄ at 1.948 g/cm³", "family": "covalent amorphous films", "design": {"base": "Si", "second": "H", "second_percent": 44, "third": null, "third_percent": 0, "fourth": null, "fourth_percent": 0, "packing": 94}, "nominal_atomic_percent": {"H": 44.0, "Si": 56.0}, "method": "One cell of this glass, which learned potentials quenched from the melt and DFT then relaxed. One cell's values scatter about the glass's. Springs hindered gas molecules from forming while it was hot, and where there is Si they also hinder any O from bonding to C or H. The density is an input. So fast a quench leaves far more dangling bonds than a real film has, and the composition may really crystallise or unmix. VASP then calculated the cells in r²SCAN+rVV10 at one k-point, without spin. A learned potential proposes how the ions follow a strain or a field, and directions in which it slides are pinned. That can leave one cell's modulus a fifth too high. The moduli are Voigt's averages, an upper bound. Neighbours are counted within 0.4 Å of the sum of their covalent radii but not across four-membered rings, and their means are over the atoms other than hydrogen. The mean bond length averages each kind of bond's median, and leaves out bonds to hydrogen. The formation energy is from the elements' crystals and molecules, with no correction. The electrons' responses are plain r²SCAN's. The spectrum is of independent electrons on a finer mesh, with the empty bands raised by HSE06's shift. The index is at 633 nm, from ε∞ in a finite field, with that spectrum's dispersion.", "check_against_measurements": {"summary": "Against measurements on deposited films, at their measured densities, this method's mean error, and its root-mean-square error in a change, were: Young's modulus 15% high and 31% (9 cases, and 4 with no value); index 31% high and 76% (10 cases, and 7 with no value); dielectric constant κ 4% low and 23% (13 cases, and 1 with no value). Over amorphous materials of all sorts, they were 1% high and 2% for 50 bond lengths, and 1% high and 13% for 53 coordination numbers. The index did no better than predicting no change. No formation energy or thermal conductivity was compared.", "properties": {"Young's modulus": {"bar": "missed, with an error in a change of 31%, against a bar of 22% and 143% for predicting no change", "least_change_taken_as_resolved": "37%"}, "dielectric constant κ": {"bar": "missed, with an error in a change of 23%, against a bar of 15% and 40% for predicting no change", "least_change_taken_as_resolved": "27%"}, "mean bond length": {"bar": "missed, with an error in a change of 2.7% among films, against a bar of 2% and 22% for predicting no change", "least_change_taken_as_resolved": "4%"}, "mean coordination number": {"bar": "missed, with an error in a change of 13% (15% among films), against a bar of 10% and 69% for predicting no change", "least_change_taken_as_resolved": "17%"}}, "failed": {"refractive index": "an error in a change of 76%, against a bar of 3.5% and 18% for predicting no change"}}, "atoms_in_the_cell": {"H": 64, "Si": 81}, "density_g_per_cm3": 1.948, "youngs_modulus_gpa": 66.931, "mean_coordination": 4.0, "mean_bond_length_angstrom": 2.324, "formation_energy_ev_per_atom": 0.19, "pressure_gpa": 3.532, "static_dielectric_constant": 10.528, "refractive_index": 3.173, "bulk_modulus_gpa": 48.622, "shear_modulus_gpa": 26.339, "electronic_dielectric_constant": 8.696, "hse06_gap_between_levels_at_gamma_ev": 0.785, "failures": [], "structure_from_the_learned_potential": {"cubic_cell_side_angstrom": 12.587, "positions_angstrom": {"H": [[11.694, 9.75, 6.881], [10.276, 1.49, 5.537], [9.775, 0.775, 1.513], [7.215, 1.598, 2.524], [4.511, 7.908, 7.985], [11.597, 12.159, 6.055], [1.98, 7.843, 3.993], [8.829, 3.14, 1.623], [10.219, 3.611, 5.852], [0.332, 8.842, 1.881], [10.37, 11.551, 0.32], [3.363, 8.688, 10.208], [8.754, 12.355, 2.88], [2.312, 9.036, 1.776], [6.766, 5.962, 5.019], [9.874, 7.574, 6.664], [1.186, 8.798, 6.548], [11.009, 5.372, 3.102], [2.13, 11.608, 4.061], [7.276, 12.287, 10.771], [2.196, 9.93, 9.013], [7.487, 10.899, 4.108], [7.96, 10.449, 12.115], [8.835, 2.729, 4.001], [11.473, 9.729, 4.243], [5.441, 3.645, 6.45], [9.015, 5.722, 5.769], [1.284, 11.188, 12.456], [11.264, 7.834, 3.151], [6.25, 11.386, 8.619], [1.112, 9.597, 3.61], [11.991, 3.871, 4.168], [11.173, 3.387, 0.964], [11.097, 0.44, 3.352], [3.904, 8.691, 5.854], [6.563, 1.667, 5.762], [7.632, 3.815, 5.588], [9.476, 11.897, 4.973], [0.698, 8.049, 10.396], [4.512, 6.392, 6.446], [4.617, 4.691, 4.82], [0.85, 0.32, 10.832], [11.401, 6.724, 4.855], [5.111, 11.978, 10.735], [3.181, 11.7, 0.111], [0.597, 0.424, 4.597], [8.32, 2.798, 7.319], [11.979, 1.4, 8.215], [6.413, 9.322, 3.212], [5.755, 2.799, 4.064], [3.706, 12.214, 7.657], [0.95, 8.913, 12.38], [11.393, 7.792, 8.625], [6.087, 9.917, 10.499], [6.998, 3.993, 2.941], [2.674, 10.547, 6.646], [6.296, 9.336, 5.278], [4.966, 10.646, 6.819], [3.613, 0.135, 5.725], [6.603, 12.211, 6.421], [2.109, 7.054, 8.078], [10.024, 9.652, 7.957], [9.976, 9.743, 5.676], [12.21, 7.149, 7.056]], "Si": [[3.68, 3.723, 1.999], [3.198, 5.975, 1.898], [4.49, 0.23, 2.701], [0.116, 2.395, 7.358], [8.439, 11.724, 11.515], [8.276, 1.968, 8.559], [0.122, 5.127, 9.57], [1.25, 11.029, 8.64], [1.408, 3.186, 1.985], [5.405, 3.161, 0.474], [4.463, 7.318, 3.274], [2.836, 4.035, 11.264], [12.162, 12.185, 2.743], [8.784, 6.167, 9.581], [3.825, 1.997, 11.92], [5.496, 2.175, 6.663], [4.515, 0.641, 10.199], [1.031, 1.604, 5.395], [9.144, 12.46, 8.024], [8.911, 7.726, 3.591], [5.99, 1.916, 8.896], [2.66, 6.32, 12.193], [0.629, 3.496, 11.149], [3.902, 10.166, 5.927], [9.171, 8.515, 5.765], [0.221, 10.189, 12.23], [10.544, 4.841, 8.873], [0.581, 6.768, 11.132], [6.914, 1.472, 1.064], [7.19, 11.337, 7.469], [9.016, 0.949, 0.256], [9.471, 6.054, 0.472], [9.59, 5.665, 2.775], [8.825, 8.242, 0.128], [7.633, 5.233, 5.98], [5.766, 7.001, 11.513], [1.697, 5.342, 5.473], [9.582, 3.142, 10.106], [12.355, 7.516, 2.206], [8.442, 3.691, 2.947], [2.81, 0.213, 8.681], [7.094, 9.198, 6.526], [12.152, 6.137, 5.985], [3.354, 4.228, 9.012], [10.563, 1.406, 11.186], [0.165, 10.504, 4.278], [6.171, 4.709, 11.477], [6.616, 8.15, 0.688], [7.906, 11.155, 2.706], [12.048, 10.623, 10.073], [10.212, 0.083, 5.991], [9.411, 9.451, 2.027], [8.949, 8.353, 10.394], [4.392, 2.348, 3.718], [11.219, 4.163, 6.798], [5.001, 9.813, 0.526], [3.638, 9.329, 2.374], [1.489, 6.573, 3.373], [0.2, 1.309, 11.737], [0.858, 3.542, 4.205], [3.05, 0.396, 0.872], [3.843, 8.258, 11.556], [11.201, 10.704, 1.234], [8.475, 4.735, 11.407], [10.725, 9.022, 9.102], [6.971, 5.729, 8.14], [1.82, 5.588, 7.967], [5.996, 7.836, 8.041], [5.648, 4.176, 9.272], [0.899, 0.991, 1.381], [3.379, 1.616, 5.754], [3.959, 5.984, 5.131], [3.517, 11.101, 3.858], [12.394, 4.19, 0.619], [6.101, 11.848, 1.344], [11.74, 6.378, 0.312], [6.686, 8.615, 10.071], [0.507, 10.124, 6.58], [2.39, 2.385, 7.93], [10.215, 12.016, 10.022], [6.677, 7.87, 2.962]]}}, "structure_relaxed_by_dft": {"cubic_cell_side_angstrom": 12.587, "positions_angstrom": {"H": [[11.689, 9.657, 6.857], [10.348, 1.504, 5.548], [9.818, 0.892, 1.553], [7.195, 1.61, 2.485], [4.497, 7.904, 7.987], [11.55, 12.071, 6.021], [1.99, 7.717, 3.916], [8.762, 3.178, 1.581], [10.209, 3.558, 5.877], [0.283, 8.879, 1.83], [10.426, 11.634, 0.374], [3.376, 8.753, 10.192], [8.74, 12.375, 2.827], [2.28, 9.092, 1.802], [6.855, 6.053, 5.041], [9.836, 7.613, 6.683], [1.221, 8.72, 6.497], [11.032, 5.359, 3.085], [2.178, 11.556, 4.071], [7.319, 12.399, 10.765], [2.157, 9.842, 9.0], [7.445, 10.887, 4.052], [7.908, 10.472, 12.063], [8.723, 2.722, 3.955], [11.413, 9.861, 4.227], [5.528, 3.668, 6.485], [9.095, 5.738, 5.825], [1.232, 11.272, 12.389], [11.321, 7.807, 3.197], [6.243, 11.378, 8.655], [1.069, 9.569, 3.593], [12.014, 3.818, 4.13], [11.225, 3.357, 1.046], [11.114, 0.469, 3.385], [3.837, 8.646, 5.828], [6.554, 1.611, 5.785], [7.668, 3.85, 5.551], [9.386, 11.969, 4.956], [0.625, 8.031, 10.416], [4.556, 6.395, 6.413], [4.665, 4.7, 4.774], [0.888, 0.317, 10.81], [11.285, 6.689, 4.888], [5.101, 11.934, 10.725], [3.171, 11.636, 0.14], [0.933, 0.277, 5.247], [8.256, 2.827, 7.369], [11.949, 1.351, 8.17], [6.404, 9.326, 3.212], [5.853, 2.767, 4.048], [3.73, 12.237, 7.608], [0.988, 8.956, 12.357], [11.367, 7.8, 8.564], [6.079, 9.896, 10.49], [6.962, 4.12, 2.894], [2.608, 10.548, 6.578], [6.25, 9.365, 5.275], [4.906, 10.541, 6.93], [3.568, 0.18, 5.631], [6.547, 12.195, 6.43], [2.156, 7.052, 8.275], [9.983, 9.721, 7.954], [9.944, 9.792, 5.653], [12.204, 7.126, 7.059]], "Si": [[3.74, 3.719, 1.972], [3.216, 5.966, 1.815], [4.533, 0.201, 2.688], [0.064, 2.478, 7.474], [8.442, 11.755, 11.527], [8.248, 1.972, 8.599], [0.098, 5.103, 9.585], [1.235, 10.96, 8.609], [1.476, 3.141, 1.983], [5.421, 3.148, 0.419], [4.457, 7.286, 3.247], [2.833, 3.989, 11.202], [12.188, 12.209, 2.786], [8.765, 6.173, 9.602], [3.798, 1.959, 11.939], [5.524, 2.194, 6.689], [4.485, 0.602, 10.209], [1.094, 1.727, 5.537], [9.125, 12.47, 8.016], [8.911, 7.745, 3.566], [5.965, 1.896, 8.925], [2.663, 6.298, 12.123], [0.605, 3.508, 11.182], [3.882, 10.122, 5.956], [9.158, 8.542, 5.748], [0.215, 10.209, 12.217], [10.512, 4.843, 8.89], [0.535, 6.74, 11.144], [6.941, 1.486, 1.012], [7.161, 11.336, 7.481], [9.069, 0.96, 0.275], [9.46, 6.058, 0.489], [9.607, 5.673, 2.793], [8.853, 8.254, 0.111], [7.697, 5.262, 5.98], [5.758, 7.029, 11.523], [1.683, 5.372, 5.516], [9.555, 3.156, 10.149], [12.379, 7.535, 2.201], [8.394, 3.731, 2.916], [2.801, 0.129, 8.666], [7.072, 9.202, 6.511], [12.145, 6.135, 5.962], [3.353, 4.191, 8.947], [10.586, 1.406, 11.17], [0.177, 10.511, 4.295], [6.131, 4.742, 11.461], [6.641, 8.176, 0.674], [7.9, 11.162, 2.657], [12.033, 10.61, 10.057], [10.197, 0.09, 5.974], [9.428, 9.467, 2.003], [8.951, 8.373, 10.379], [4.486, 2.344, 3.662], [11.178, 4.197, 6.805], [4.986, 9.795, 0.525], [3.632, 9.307, 2.387], [1.471, 6.446, 3.275], [0.23, 1.31, 11.71], [0.909, 3.615, 4.183], [3.046, 0.345, 0.891], [3.818, 8.276, 11.536], [11.234, 10.733, 1.264], [8.44, 4.752, 11.437], [10.703, 9.03, 9.058], [6.976, 5.722, 8.136], [1.811, 5.61, 8.025], [5.982, 7.824, 8.023], [5.635, 4.171, 9.264], [0.901, 0.965, 1.378], [3.494, 1.668, 5.688], [3.949, 5.96, 5.124], [3.582, 11.082, 3.88], [12.429, 4.183, 0.679], [6.106, 11.848, 1.269], [11.732, 6.364, 0.341], [6.685, 8.599, 10.053], [0.511, 10.033, 6.566], [2.33, 2.303, 7.954], [10.208, 12.019, 10.009], [6.67, 7.873, 2.945]]}}, "run_times": ["melt and quenches on learned NEPs in LAMMPS, and an anneal on PET-MAD-S 1.6, 6 runs (145 to 146 atoms): 4,801 to 4,874 s each on 4 vCPUs (Intel Xeon).", "r²SCAN+rVV10 relaxation in VASP, 6 runs (145 to 146 atoms): 405 to 1,165 s each on 16 vCPUs (AMD EPYC).", "r²SCAN response to a field in VASP, 2 runs (145 atoms): 696 to 1,227 s each on 16 vCPUs (AMD EPYC).", "r²SCAN+rVV10 force constants in VASP, 2 runs (145 atoms): 486 to 508 s each on 16 vCPUs (AMD EPYC, Intel Xeon).", "r²SCAN+rVV10 elastic constants in VASP, 6 runs (145 to 146 atoms): 498 to 914 s each on 16 vCPUs (AMD EPYC, Intel Xeon).", "HSE06 levels in VASP, 4 runs (145 to 146 atoms): 64 to 90 s each on 16 vCPUs (AMD EPYC, Intel Xeon).", "r²SCAN optical spectrum in VASP, 4 runs (145 to 146 atoms): 202 to 417 s each on 16 vCPUs (AMD EPYC, Intel Xeon).", "r²SCAN response to a field in VASP, with no result, 2 runs: 47 to 49 s each on 16 vCPUs (AMD EPYC)."]}